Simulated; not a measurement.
{"formula": "ZnZrN2", "space_group": "P3m1", "property": "Seebeck coefficient against doping and temperature", "of": {"carriers": "electrons"}, "method": {"name": "Boltzmann equation at a constant relaxation time, on HSE06's bands with spin–orbit coupling, as our own script fitted them to its levels and r²SCAN's", "program": "The DFT code and BoltzTraP2 26.3.1"}, "notes": ["BoltzTraP2 interpolated the bands from 495 k-points that symmetry leaves distinct, and misses further points near the edges by about 2 meV.", "Each mass is that of one parabolic band with as many electrons and the same conductivity or Seebeck coefficient.", "The values without an axis are for grains of all orientations side by side.", "While one sign of carrier conducts, the coefficient depends on how the relaxation time changes with energy, and not on its length. The second set of values has scattering in proportion to the density of states, which in doped crystals missed measurements by more, nearly always falling short, and sometimes had the wrong sign.", "Doping only moves the Fermi level in the static crystal's bands, which is crude at 10²¹ per cm³. Phonon drag and polarons are left out, and whether the crystal can be so doped or so heated isn't calculated.", "The remaining notes are on the crystal's structure and ground state.", "The gap in r²SCAN is typically 20 to 30% too narrow, by our tests."], "caution": "Some of these results are doubtful; see the notes after them.", "structure": {"cell": {"a": 3.279, "c": 5.274}, "sites": [["Zn", "1a", 0, 0, 0], ["Zr", "1b", "1/3", "2/3", 0.4479], ["N", "1a", 0, 0, 0.6332], ["N", "1c", "2/3", "1/3", 0.1898]], "relaxed_in": "r²SCAN", "starting_structure": "a calculated one from the Materials Project"}, "values": {"net_doping_per_cm3": [1e+18, 1e+19, 1e+20, 1e+21], "seebeck_coefficient_microvolt_per_K": {"300 K": [-750, -551, -353, -156], "600 K": [-806, -608, -409, -211], "900 K": [-838, -640, -441, -243]}, "seebeck_coefficient_with_scattering_by_density_of_states_microvolt_per_K": {"300 K": [-741, -543, -346, -154], "600 K": [-802, -603, -405, -207], "900 K": [-831, -633, -434, -235]}, "seebeck_coefficient_by_axis_microvolt_per_K": {"a": {"300 K": [-750, -552, -354, -156], "600 K": [-807, -608, -410, -211], "900 K": [-838, -640, -442, -243]}, "c": {"300 K": [-744, -546, -348, -152], "600 K": [-801, -603, -404, -206], "900 K": [-832, -634, -435, -236]}}, "conductivity_over_relaxation_time_1e18_per_ohm_m_s": {"300 K": [0.024, 0.24, 2.4, 24], "600 K": [0.023, 0.23, 2.3, 23], "900 K": [0.022, 0.22, 2.2, 22]}, "conductivity_over_relaxation_time_by_axis_1e18_per_ohm_m_s": {"a": {"300 K": [0.034, 0.34, 3.4, 34], "600 K": [0.033, 0.33, 3.3, 32], "900 K": [0.031, 0.31, 3.1, 31]}, "c": {"300 K": [0.0048, 0.048, 0.48, 4.6], "600 K": [0.0044, 0.044, 0.44, 4.3], "900 K": [0.0041, 0.041, 0.41, 4.0]}}, "fermi_level_above_the_conduction_band_bottom_eV": {"300 K": [-0.17, -0.11, -0.05, 0.03], "600 K": [-0.38, -0.26, -0.14, 0.0], "900 K": [-0.6, -0.42, -0.24, -0.05]}, "conductivity_mass_in_electron_masses": {"300 K": [1.2, 1.2, 1.2, 1.2], "600 K": [1.2, 1.2, 1.2, 1.2], "900 K": [1.3, 1.3, 1.3, 1.3]}, "seebeck_mass_in_electron_masses": {"300 K": [7.3, 7.3, 7.2, 6.5], "600 K": [5.6, 5.6, 5.6, 5.3], "900 K": [4.8, 4.8, 4.8, 4.6]}, "highest_power_factor_over_relaxation_time_1e10_W_per_m_K2_s": {"300 K": 59, "600 K": 100, "900 K": 130}, "doping_at_that_power_factor_per_cm3": {"300 K": 8e+20, "600 K": 1e+21, "900 K": 1e+21}, "seebeck_coefficient_at_that_power_factor_microvolt_per_K": {"300 K": -172, "600 K": -211, "900 K": -243}, "gap_of_these_bands_eV": 3.19}, "ground_state": {"method": "r²SCAN", "program": "dft", "energy_above_hull_meV_per_atom": 0, "magnetic_order": "none"}, "notes_on_the_results": {"notes": ["The bands are r²SCAN's, corrected by a fit to HSE06's own levels at 72 k-points. Near the edges the fit misses a point that is left out of it by about 3 meV, on average.", "The bands have a gap of 3.19 eV, against a gap of 2.47 eV in r²SCAN with spin–orbit coupling.", "Within 0.3 eV of their bottom, the conduction bands have minima at M (3 valleys). Valleys with a barrier of under 15 meV between them count as one.", "The highest power factor is sought among the dopings of 10¹⁷ to 10²¹ per cm³ that give the coefficient the carriers' own sign, and leave the Fermi level within 0.5 eV of the gap. At 600 and 900 K it is still rising at one of those limits."], "on_the_method": {"known_error": "In our only tests with gaps over 1 eV in r²SCAN, on three oxides and TiCoSb, whose gaps reach 2.2 eV, it fell short of all 14 measured coefficients, typically by a third."}}, "run_times": {"this_property": ["r²SCAN+SOC single point with band energies, 5 runs (4 atoms, 240 k-points): from 11 s (bands at 24 k-points) to 20 s (bands at 94 k-points) on 4 vCPUs (AMD EPYC), summing to 76 s.", "r²SCAN+SOC single point with band energies (4 atoms, 240 k-points, bands at 259 k-points): 10 s on 16 vCPUs (AMD EPYC).", "Gaussian-process model of a hybrid's correction to the bands, 3 runs: 2 to 3 s each on 4 vCPUs, summing to 7 s.", "HSE06+SOC single point with band energies, 2 runs (4 atoms, 144 k-points, light settings): 48 s (bands at 28 k-points) and 69 s (bands at 20 k-points) on 16 vCPUs (AMD EPYC).", "BoltzTraP2, band interpolation and Boltzmann transport (4 atoms, 12 bands, 495 irreducible k-points): 22 s on 4 vCPUs (Intel Xeon).", "BoltzTraP2, band interpolation and search for valleys (4 atoms, 12 bands, 495 irreducible k-points): 11 s on 4 vCPUs (Intel Xeon).", "Together these used 42 vCPU-minutes."]}}